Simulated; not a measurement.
{"formula": "Hf2N", "space_group": "Pnnm", "property": "surface energy and work function", "of": {"face": "(1 0 0)", "termination": "Hf, with N at 1.20 Å beneath it as cut"}, "method": {"name": "r²SCAN on a slab", "program": "dft", "known_error": "In our r²SCAN tests, work functions were 0.2 eV too low on average and up to 0.7 (37 faces of 16 crystals), and five elements' mean surface energies within 21% of measurement; compounds' are untested."}, "notes": ["The surface stress is rough: in our test on one face of a metal, it went from 0.8 to 1.9 N/m with the mesh and the thickness.", "The cut parts a slightly buckled plane of atoms, and a face that ends in the whole plane can have very different values.", "The cut breaks 56.4 Hf–Hf (3.16 to 3.40 Å) and 11.3 Hf–N (2.25 Å) bonds per nm², for the two new faces together.", "The slab is bare and stoichiometric. A learned potential (PET-OMat) chose its cut and starting positions, from which r²SCAN relaxed it. A reconstruction may have been missed, and no other thickness was tried.", "The values leave out spin–orbit coupling."], "structure": {"cell": {"a": 5.185, "b": 5.489, "c": 3.229}, "sites": [["Hf", "4g", 0.2689, 0.3227, 0], ["N", "2a", 0, 0, 0]], "relaxed_in": "r²SCAN", "starting_structure": "a calculated one from the Open Quantum Materials Database", "slab": {"atoms": 18, "thickness_A": 15.6, "surface_cell": {"a": 3.23, "b": 5.49, "gamma": 90.0}}}, "values": {"surface_energy_J_per_m2": 2.87, "work_function_eV": 3.78, "tensile_surface_stress_averaged_over_directions_N_per_m": 7.9, "outer_atoms_move_out_from_slab_middle_A": {"Hf": -0.22}}, "ground_state": {"method": "r²SCAN", "program": "dft", "energy_above_hull_meV_per_atom": 5, "magnetic_order": "none"}, "notes_on_the_results": {"notes": ["Another cut of this face gives 2.53 J/m²."]}, "run_times": {"this_property": ["The learned potential PET-OMat, first guess at the structure, which DFT may not use (6 atoms): 13 s on 4 vCPUs (AMD EPYC).", "The learned potential PET-OMat, screening and relaxations of candidate slabs, 4 runs (at most 112 atoms): from 25 s (1 face) to 3.1 min (14 faces) on 16 vCPUs, summing to 5.1 min.", "r²SCAN relaxation in a fixed cell, 5 runs (cell with vacuum): from 29 s (18 atoms, 84 k-points, 6 steps) to 70 s (36 atoms, 42 k-points, 7 steps) on 16 vCPUs, summing to 3.5 min.", "r²SCAN single point, 10 runs: from 10 s (12 atoms, 1,053 k-points) to 2.1 min (36 atoms, 81 k-points, cell with vacuum) on 16 vCPUs, summing to 7.6 min.", "Together these used 4.3 vCPU-hours.", "These runs were for 5 cuts of its faces together."]}}